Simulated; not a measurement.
{"formula": "NiPd3S4", "space_group": "P4_2/m", "property": "effective masses", "method": {"name": "r²SCAN without spin–orbit coupling or phonons, as the bare bands' conductivity masses, averaged over each edge's carriers at 300 K", "program": "The DFT code and BoltzTraP2 26.3.1", "known_error": "We have no test on the edges of a gap that may lie between d levels, whose masses depend strongly on the functional."}, "notes": ["A carrier's mass is the harmonic mean over directions.", "The distance to the next band is the least at one k-point, among the states within 0.1 eV of the edge.", "Spin–orbit coupling splits a degenerate valence top, and can make the holes' density-of-states mass lighter."], "caution": "Some of these results are doubtful; see the notes after them.", "values": {"electron_mass_mₑ": 0.57, "electron_masses_by_direction_mₑ": {"in the ab plane": 0.45, "along c": 1.2}, "electron_density_of_states_mass_mₑ": 0.62, "effective_density_of_conduction_states_at_300_K_per_cm3": 1.2e+19, "conduction_bottom_at": "Γ", "distance_to_the_next_conduction_band_eV": 1.76, "hole_mass_mₑ": 1.3, "hole_masses_by_direction_mₑ": {"in the ab plane": 1.3, "along c": 1.4}, "hole_density_of_states_mass_mₑ": 1.9, "effective_density_of_valence_states_at_300_K_per_cm3": 6.4e+19, "valence_top_at": "Z", "distance_to_the_next_valence_band_eV": 0.0}, "structure": {"cell": {"a": 6.399, "c": 6.544}, "sites": [["Ni", "2c", 0, 0.5, 0], ["Pd", "2e", 0, 0, 0.25], ["Pd", "4j", 0.4586, 0.2584, 0], ["S", "8k", 0.1802, 0.3202, 0.2237]], "relaxed_in": "r²SCAN", "starting_structure": "a calculated one, made by putting other elements into a structure from the Materials Project or the Crystallography Open Database and relaxing it with the learned potential PET-OMat"}, "ground_state": {"method": "r²SCAN", "program": "dft", "energy_above_hull_meV_per_atom": 0, "magnetic_order": "none"}, "notes_on_the_results": {"notes": ["Two bands meet at the valence top, to within 5 meV.", "The gap of these bands, 0.26 eV, is well under HSE06's with spin–orbit coupling, 1.05, but HSE06 can overstate the gaps of such compounds, so either may be the nearer.", "The remaining notes are on the crystal's structure and ground state.", "In r²SCAN, a gap as narrow as this crystal's is often half the real one, or less."]}, "run_times": {"this_property": ["r²SCAN single point with band energies, 5 runs (16 atoms, 96 k-points): from 9 s (bands at 35 k-points) to 21 s (bands at 320 k-points) on 16 vCPUs (AMD EPYC), summing to 86 s.", "r²SCAN single point with band energies (16 atoms, 96 k-points, bands at 24 k-points): 14 s on 4 vCPUs (AMD EPYC).", "BoltzTraP2, band interpolation and Boltzmann transport (16 atoms, 8 bands, 497 irreducible k-points): 17 s on 4 vCPUs (AMD EPYC).", "Together these used 25 vCPU-minutes."]}}